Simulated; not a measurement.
{"formula": "NbNi3Au2", "space_group": "Cmmm", "property": "optical response and colour of a metal", "method": {"name": "r²SCAN", "program": "dft", "known_error": "In our tests on 21 metals, its reflectance near 633 nm missed the measured one by 4 percentage points in the median, but by 19 to 28 in copper, TiN and AuAl₂, and in an earlier test by 38 in VN."}, "notes": ["The spectrum is that of independent particles, without local fields or spin–orbit coupling. The free electrons' damping isn't calculated, but taken as 0.1 eV. The transitions between bands are smeared by 0.1 eV, and their lifetimes, which would smooth peaks and dips, are left out.", "A reflectance is a flat surface's at normal incidence, and the colour is that of its mirror reflection in daylight. They and ε are means over polarisations. The film is free-standing and has that mean ε, and the sunlight is AM1.5G. The sphere is far smaller than the wavelength, and a value for a range is a mean over photon energy. The dip is the lowest clear local minimum from 390 to 750 nm, and its place is only rough.", "r²SCAN puts the filled d bands of Au too high, so any transitions from them begin too low, in a true metal by some tenths of an eV.", "The lowest plasmon is taken as the first energy at which ε₁ rises through zero with an ε₂ under 2, or under 5 if that zero is sharp."], "structure": {"cell": {"a": 3.931, "b": 11.95, "c": 3.547}, "sites": [["Nb", "2a", 0, 0, 0], ["Ni", "2c", 0.5, 0, 0.5], ["Ni", "4j", 0, 0.1547, 0.5], ["Au", "4i", 0, 0.3349, 0]], "relaxed_in": "r²SCAN", "starting_structure": "a calculated one from the Alexandria database"}, "values": {"unscreened_plasma_energy_of_free_electrons_eV": 3.25, "least_unscreened_plasma_energy_over_polarisations_eV": 2.58, "polarisation_of_plasmon_and_onset": "along a", "lowest_plasmon_eV": null, "interband_onset_eV": null, "reflectance_percent": {"450 nm": 65, "550 nm": 62, "633 nm": 61, "650 nm": 61}, "permittivity_at_633_nm": {"ε1": 4.7, "ε2": 34}, "dip_in_reflectance": {"wavelength_nm": 700, "reflectance_percent": 59}, "interband_ε2": {"0.5 eV": 33, "0.75 eV": 42, "1 eV": 45, "1.25 eV": 58, "1.5 eV": 45, "2 eV": 33, "3 eV": 21, "5 eV": 7.0}, "colour_CIELAB": {"L*": 83, "a*": -1, "b*": -3, "C*": 3}, "sunlight_absorbed_by_an_opaque_piece_percent": 36, "daylight_through_a_10_nm_film_percent": 11, "width_of_hyperbolic_range_eV": 0.0, "absorption_of_a_small_sphere_in_water_um2_per_um3": {"400 to 700 nm": 9.0, "700 to 1350 nm": 2.9}, "mean_interband_ε2_from_800_to_2500_nm": 47}, "ground_state": {"method": "r²SCAN", "program": "dft", "energy_above_hull_meV_per_atom": 94, "magnetic_order": "none"}, "notes_on_the_results": {"notes": ["The free electrons' plasma energy is 3.25 eV (3.7 along a, 2.6 along b and 3.4 along c). The plasmon is given for light polarised along a, where the crystal conducts best. That polarisation's ε₁ first rises through zero at 0.39 eV, but with an ε₂ of 60 that is too damped to count as a plasmon. That polarisation has no plasmon up to 24 eV.", "Up to 8 eV, the mean ε₂ of the transitions between bands has a local peak of 62 at 1.2 eV. For light polarised along a, the ε₂ of the transitions between bands is already over 1 at 0.3 eV, the lowest energy that is looked at, so no onset is given.", "At 633 nm, by axis, ε is −6.1 + 25i along a, 0.99 + 43i along b and 19 + 35i along c. Depending on the polarisation, it reflects 62% along a, 65% along b and 58% along c, a contrast of 7 points.", "The absorption of a small sphere of it in water has no strong, clear peak between 0.5 and 5 eV, but rises to 76 μm² per μm³ by 5 eV. The sphere's plasmon needs ε₁ near −3.5 and a small ε₂.", "From 1.26 eV to 2.33 eV, ε₁ is negative for one polarisation and positive for another, and that is the widest of several such stretches. But to count as hyperbolic it has to be larger in size than ε₂ in both, and no such range is 0.05 eV wide. Within that stretch it comes nearest at 1.71 eV, where ε is −8.9 + 27i along a, 13 + 42i along b and 8.6 + 25i along c."]}, "run_times": {"this_property": ["r²SCAN single point with independent-particle optics (6 atoms, 720 k-points, 360-point k-mesh for the optics, 101 bands, k·p interpolation between the k-points): 2.6 min on 4 vCPUs (Intel Xeon)."]}}